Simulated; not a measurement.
{"formula": "Na4Mn3PaSe8", "space_group": "R-3m", "property": "relaxed structure and formation energy", "method": {"name": "r²SCAN", "program": "dft", "known_error": "On compounds of Pa to Cm in our tests, with or without rVV10, it missed over 50 measured formation enthalpies by 0.07 to 0.08 eV per atom and 147 volumes by 2.2% on average. Its competing phases and elements may have used any of our builds. Put on one zero, their energies agreed within 0.13 meV per atom in nine of ten, but about one magnetic run in fifty ended in another state."}, "notes": ["A learned potential took the relaxation's first steps, and DFT finished it. No distortion of lower symmetry was looked for, except any that an order of spins or orbitals brings, so the crystal may be unstable against one.", "The values with spin–orbit coupling rest on a further run, with no atom moved and the spins started along c. All the others leave it out. With Pa to Cm we haven't tested the coupling's effect on the formation energy against measurement, and it can differ much between functionals and between programs.", "The hull is built from a list of measured and predicted phases of these elements, in the same method. Most of those were relaxed by a learned potential and then loosely by DFT, which in a few left the potential's cell as it was.", "In our tests the cohesive energies of 22 transition metals missed by 0.4 eV per atom on average, and a compound carries its elements' errors in proportion.", "In our tests the cohesive energies of Th to Cm missed by up to 1 eV per atom.", "The states at the Fermi level are averaged over about 0.1 eV.", "A label such as Na1 counts that element's sites, in the structure's order.", "Our list of phases has no other structure of this formula, so none was compared.", "Few compounds of Pa have been made, so a missing competing phase is likelier than usual.", "Protactinium has no stable isotope, so this crystal is radioactive.", "Without a U, r²SCAN can turn an insulating sulfide or selenide with moments into a metal, as r²SCAN did GaV₄S₈ in our tests, though most such metals had no gap in HSE06 either.", "r²SCAN can give a metal moments that are too large, or that the real one lacks, and can choose the wrong order."], "caution": "Some of these results are doubtful; see the notes after them.", "structure": {"cell": {"a": 7.856, "c": 20.789}, "sites": [["Na", "3a", 0, 0, 0], ["Na", "9e", 0.5, 0, 0], ["Mn", "9d", 0.5, 0, 0.5], ["Pa", "3b", 0, 0, 0.5], ["Se", "6c", 0, 0, 0.2324], ["Se", "18h", 0.1646, 0.8354, 0.0915]], "relaxed_in": "r²SCAN", "before_relaxation": {"source": "a calculated one from the Alexandria database", "space_group": "R-3m", "cell": {"a": 7.862, "c": 21.012}, "sites": [["Na", "3a", 0, 0, 0], ["Na", "9e", 0.5, 0, 0], ["Mn", "9d", 0.5, 0, 0.5], ["Pa", "3b", 0, 0, 0.5], ["Se", "6c", 0, 0, 0.2317], ["Se", "18h", 0.1631, 0.8369, 0.0928]]}}, "values": {"formation_energy_eV_per_atom": -1.248, "energy_above_hull_meV_per_atom": 17, "cohesive_energy_eV_per_atom": 3.78, "band_gap_eV": 0.0, "states_at_fermi_level_per_eV_per_atom": 0.2, "unenhanced_sommerfeld_coefficient_mJ_per_K2_per_mol_of_atoms": 0.48, "density_g_per_cm3": 5.02, "volume_Å3_per_atom": 23.15, "magnetic_order": "ferromagnetic", "kind_of_order_is_decided_in_this_method": false, "net_moment_μB_per_formula_unit": 14.0, "formation_energy_with_spin_orbit_eV_per_atom": -1.252, "band_gap_with_spin_orbit_eV": 0.0, "states_at_fermi_level_with_spin_orbit_per_eV_per_atom": 0.21, "dimensions_of_bonding": 3, "is_polar": false, "nearest_neighbours_Å": {"Mn–Se": 2.65, "Pa–Se": 2.78, "Na–Se": 2.94}, "neighbours": {"Na1": "6 Se at 2.94 Å [NaSe₆ octahedron, angles 83 to 97°]", "Na2": "6 Se (4 at 2.97 and 2 at 3.09 Å) [NaSe₆ octahedron, angles 81 to 99°]", "Mn": "6 Se (2 at 2.65 and 4 at 2.74 Å) [MnSe₆ octahedron, angles 86 to 94°]", "Pa": "6 Se at 2.78 Å [PaSe₆ octahedron]", "Se1": "3 Mn at 2.65 Å and 3 Na at 3.09 Å", "Se2": "2 Mn at 2.74 Å, 1 Pa at 2.78 Å and 3 Na (1 at 2.94 and 2 at 2.97 Å)"}, "shortest_distances_of_other_pairs_Å": {"Na–Na": 3.93, "Mn–Mn": 3.93, "Mn–Pa": 3.93}, "lowest_mixture_of_other_formulas": [{"formula": "Na3PaSe4", "space_group": "P2/c", "share_of_atoms": 0.5, "formation_energy_eV_per_atom": -1.55, "structure_is_by_analogy": true}, {"formula": "NaMn2Se3", "space_group": "P-3m1", "share_of_atoms": 0.375, "formation_energy_eV_per_atom": -0.992, "structure_is_by_analogy": true}, {"formula": "MnSe", "space_group": "F-43m", "share_of_atoms": 0.125, "formation_energy_eV_per_atom": -0.94, "structure_is_from": "the Materials Project"}], "energy_above_that_mixture_meV_per_atom": 17}, "notes_on_the_results": {"notes": ["Through its 6 Se, Na1 shares edges with 6 Na and 6 Mn, and corners with 6 Pa. Through its 6 Se, Na2 shares edges with 6 Na, 4 Mn and 2 Pa, and corners with 6 Mn. Through its 6 Se, Mn shares edges with 6 Na, 4 Mn and 2 Pa, and corners with 6 Na. Through its 6 Se, Pa shares edges with 6 Na and 6 Mn, and corners with 6 Na.", "The formation energy is relative to bcc Na, antiferromagnetic δ-Mn (lower in r²SCAN than its usual form), tetragonal Pa and trigonal Se.", "The MnSe in the mixture lies 40 meV per atom below its usual form, which is in space group Fm-3m (COD 1541251).", "The magnetic order is undecided, since the lowest states are too close to rank with confidence.", "Its Fermi level lies about 0.2 eV below a gap of about 0.7 eV, with 1 hole between them for every 16 atoms."]}, "run_times": {"relaxation_and_ground_state": ["The learned potential PET-OMat, first guess at the structure, which DFT may not use (16 atoms): 10 s on 4 vCPUs (AMD EPYC).", "r²SCAN single point (16 atoms, 3×3×3 k-mesh, spin-polarised): 39 s on 4 vCPUs (Intel Xeon).", "r²SCAN single point, 10 runs (spin-polarised): from 10 s (16 atoms, 5×5×5 k-mesh, light settings) to 2.0 min (32 atoms, 392 k-points) on 16 vCPUs, summing to 7.0 min.", "r²SCAN relaxation (16 atoms, 5×5×5 k-mesh, spin-polarised, 6 steps): 24 s on 16 vCPUs (Intel Xeon).", "r²SCAN single point with band energies, 2 runs (16 atoms, 784 k-points, spin-polarised): 62 s (bands at 14 k-points) and 84 s (bands at 90 k-points) on 16 vCPUs (Intel Xeon).", "r²SCAN single point with density of states (16 atoms, 4×4×4 k-mesh, 8×8×8 k-mesh for the density of states, spin-polarised): 28 s on 16 vCPUs (Intel Xeon).", "r²SCAN+SOC single point with density of states (16 atoms, 4×4×4 k-mesh, 8×8×8 k-mesh for the density of states): 2.2 min on 16 vCPUs (Intel Xeon).", "Together these used 3.4 vCPU-hours."]}}